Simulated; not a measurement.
{"series": "Ga in the voids of amorphous compounds that are half Ta", "what_changes": "the other half", "about": "These values are gathered from the members' own records, and the series may have further members that aren't given here. A pair of members is compared in the methods that have both. The methods disagree on it if two put it in opposite orders, each by more than any stated margin, and it's otherwise too close to tell if one is within that margin. Signs are counted likewise. A percentage is null where the mean size is within the margin. Agreement between methods doesn't show that they're right.", "quantities": [{"quantity": "the mean solution energy of an extra atom that was put into a void, against its element, in eV", "methods_and_checks": ["Plane-wave PAW DFT, on paths that a learned potential proposed, in cells of 100 to 120 atoms that learned potentials quenched. The other methods are single points on them, and PBEsol's and RPBE's are scaled to their own volumes. This missed its check. It rests on three loose measurements of Cu's activation energy, with a mark of 25% on average. The last probably includes the energy of solution, and our mean top over the element is 58% under it. We found no value that we could use for amorphous Ta–N, Ta–Si–N, Ti–Si–N, W–N or a carbide. In 32 scored cases in metallic glasses the same barrier was on average 53% off, and too low in all. So these single hops' barriers and rates shouldn't be taken for those of long-range diffusion. No solution energy was checked. Sites differ, so in nitrides and carbides a case's mean solution energy has a standard error of about 0.24 eV (34% of its typical size), and its mean barrier one of 0.23 eV (18%). In other hosts those are 0.16 eV (26%) and 0.18 eV (16%)."], "members": [{"member": "amorphous TaC", "note": "In 1 of 6 places it took a host atom's site. Its record has doubts on 4 of 6 places.", "PBEsol": 0.0, "RPBE": 0.54}, {"member": "amorphous Ta₅₀C₂₅N₂₅", "note": "In 1 of 6 places it took a host atom's site. Its record has doubts on 2 of 6 places.", "PBEsol": 0.48, "RPBE": 0.92}, {"member": "amorphous TaN", "note": "Its record has doubts on 3 of 6 places.", "RPBE": 1.34}, {"member": "amorphous Ta₅₀N₃₂O₁₈", "note": "In 1 of 6 places it took a host atom's site. Its record has doubts on 2 of 6 places.", "r²SCAN": 0.66, "PBEsol": 0.55, "RPBE": 1.08}]}, {"quantity": "the mean barrier of the lowest single hop that was found from where it came to rest, in eV", "methods_and_checks": ["Plane-wave PAW DFT, on paths that a learned potential proposed, in cells of 100 to 120 atoms that learned potentials quenched. The other methods are single points on them, and PBEsol's and RPBE's are scaled to their own volumes. This missed its check. It rests on three loose measurements of Cu's activation energy, with a mark of 25% on average. The last probably includes the energy of solution, and our mean top over the element is 58% under it. We found no value that we could use for amorphous Ta–N, Ta–Si–N, Ti–Si–N, W–N or a carbide. In 32 scored cases in metallic glasses the same barrier was on average 53% off, and too low in all. So these single hops' barriers and rates shouldn't be taken for those of long-range diffusion. No solution energy was checked. Sites differ, so in nitrides and carbides a case's mean solution energy has a standard error of about 0.24 eV (34% of its typical size), and its mean barrier one of 0.23 eV (18%). In other hosts those are 0.16 eV (26%) and 0.18 eV (16%)."], "members": [{"member": "amorphous TaC", "note": "In 1 of 6 places it took a host atom's site. Its record has doubts on 4 of 6 places.", "PBEsol": 1.94, "RPBE": 1.77}, {"member": "amorphous Ta₅₀C₂₅N₂₅", "note": "In 1 of 6 places it took a host atom's site. Its record has doubts on 2 of 6 places.", "r²SCAN": 2.19, "PBEsol": 2.27, "RPBE": 2.01}, {"member": "amorphous TaN", "note": "Its record has doubts on 3 of 6 places.", "r²SCAN": 1.67, "PBEsol": 1.59, "RPBE": 1.47}, {"member": "amorphous Ta₅₀N₃₂O₁₈", "note": "In 1 of 6 places it took a host atom's site. Its record has doubts on 2 of 6 places.", "PBEsol": 1.59, "RPBE": 1.53}]}, {"quantity": "the mean energy at that hop's top, against the guest's element, in eV", "methods_and_checks": ["Plane-wave PAW DFT, on paths that a learned potential proposed, in cells of 100 to 120 atoms that learned potentials quenched. The other methods are single points on them, and PBEsol's and RPBE's are scaled to their own volumes. This missed its check. It rests on three loose measurements of Cu's activation energy, with a mark of 25% on average. The last probably includes the energy of solution, and our mean top over the element is 58% under it. We found no value that we could use for amorphous Ta–N, Ta–Si–N, Ti–Si–N, W–N or a carbide. In 32 scored cases in metallic glasses the same barrier was on average 53% off, and too low in all. So these single hops' barriers and rates shouldn't be taken for those of long-range diffusion. No solution energy was checked. Sites differ, so in nitrides and carbides a case's mean solution energy has a standard error of about 0.24 eV (34% of its typical size), and its mean barrier one of 0.23 eV (18%). In other hosts those are 0.16 eV (26%) and 0.18 eV (16%)."], "members": [{"member": "amorphous TaC", "note": "In 1 of 6 places it took a host atom's site. Its record has doubts on 4 of 6 places.", "PBEsol": 1.93, "RPBE": 2.31}, {"member": "amorphous Ta₅₀C₂₅N₂₅", "note": "In 1 of 6 places it took a host atom's site. Its record has doubts on 2 of 6 places.", "r²SCAN": 3.04, "PBEsol": 2.75, "RPBE": 2.93}, {"member": "amorphous TaN", "note": "Its record has doubts on 3 of 6 places.", "r²SCAN": 2.86, "PBEsol": 2.45, "RPBE": 2.82}, {"member": "amorphous Ta₅₀N₃₂O₁₈", "note": "In 1 of 6 places it took a host atom's site. Its record has doubts on 2 of 6 places.", "PBEsol": 2.14, "RPBE": 2.61}]}]}